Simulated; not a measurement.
{"material": "amorphous SiO₂/largely crystalline HfO₂ with an oxide layer of 50% La and 50% Ta", "family": "dipole layers between amorphous silica and largely crystalline hafnia", "design": {"dopant": "La", "codopant": "Ta", "share": 50}, "added_cations_1e14_per_cm2": {"La": 3.63, "Ta": 3.63}, "method": "Learned potentials made this structure. NEP89 quenched the two films, and PET-MAD relaxed them, and then, with every mass set to 25 u, melted the middle of the stack at 5000 K, held it at 3200 K for 4.5 ps, cooled it to 1400 K in 9 ps and then to 100 K, and relaxed it. r²SCAN at 500 eV (PAW, Γ point, dipole correction) then relaxed it for up to 12 steps, towards 0.12 eV/Å. Atoms tagged 0 stayed where the potentials put them, and those tagged 2 moved as one body. The undoped stacks' and crystalline oxides' values were calculated beforehand in the DFT code, with the same PAW files. A threshold shift is the vacuum step of a blank, which is the same stack with a layer of HfO₂, less this stack's.", "check_against_measurements": "This method missed its check: for six elements, differences between mean shifts were 0.32 V off, where 0.25 was allowed and predicting no change gives 0.44. That supports a large change's direction, and not its size. The other quantities are unchecked.", "limits": "There is no silicon channel, gate metal or fixed charge, and the layer was put at the interface by hand. The potentials have no explicit long-range electrostatics. PET-MAD's energies favour large dipoles more than r²SCAN's do, so it probably exaggerates differences between layers. The slab's free faces can set its gap. The melt's height is fixed by an assumed volume for each oxide, which the added thickness mostly repeats.", "note": "This is one small glass. Its step scatters from glass to glass by 0.6 to 1.2 V, depending on the layer, so only the mean of many is a prediction. A state's shares are as the DFT code divides it among the atoms, and another division would give other shares.", "zero_of_the_shifts": "The blank only adds HfO₂ to HfO₂, which should shift nothing, yet its vacuum step lies 0.26 ± 0.05 V from that of the stack with no layer, for an unknown cause. So the zero of these shifts is unsure by about that much, and those from the blank were mostly more negative than the measured ones.", "threshold_shift_of_all_cells_V": {"mean": -0.384, "standard_error": 0.066, "cells": 128, "mean_from_the_stack_with_no_layer": -0.119}, "r2SCAN": {"vacuum_step_hafnia_less_silica_eV": -0.913, "slab_gap_eV": 3.922, "highest_filled_state_shares": {"Si": 0.0, "O": 0.96, "Hf": 0.04, "La": 0.0, "Ta": 0.0}, "lowest_empty_state_shares": {"Si": 0.01, "O": 0.38, "Hf": 0.15, "La": 0.02, "Ta": 0.44}, "threshold_shift_V": -0.483, "largest_force_left_eV_per_angstrom": 0.118, "dopants": {"La": {"effective_coordination_number": 5.64, "oxygen_bond_angstrom": 2.441, "share_of_its_oxygens_on_Si": 0.36, "share_of_its_oxygens_on_Hf": 0.64}, "Ta": {"effective_coordination_number": 4.79, "oxygen_bond_angstrom": 1.924, "share_of_its_oxygens_on_Si": 0.33, "share_of_its_oxygens_on_Hf": 0.56}}, "Si_O_Si_bridges": 42, "oxygens_on_one_Si": 12, "O_O_bonds": 0}, "structure_from_the_learned_potentials": {"cell_angstrom": [10.5, 10.5, 30.0], "elements": "Si O O Si O O O O O O O O O O Si O O O O Si O Si O Si O O O Si O O Si O Si Si O O O O O Si O O Si Si Si Si Si O O O O O O Si Si O O O Si Si Si Si O O O O O O Si Si O O O O Hf O O Hf Hf O O Hf O O O O O Hf Hf O O Hf Hf O O Hf O O O O O Hf O O O Hf Hf Hf O O Hf O O O Hf O O O O O O O O Hf O Hf Hf Hf Hf O O O O O O O O Hf Hf Hf Hf O O O O La O O Ta Ta O O O Ta Ta O O O La La O O O La O O O O", "tags": "100111110011010010000000101011011001100100010100000110010011110011111001221221222221111112221121211121212221121212221122112211212111221212221111111111111111111111111111", "positions_angstrom": [[5.254, 5.307, 10.077], [6.033, 1.217, 6.518], [3.886, 8.082, 8.834], [10.176, 4.169, 14.246], [1.05, 1.056, 12.559], [1.049, 6.441, 12.041], [10.265, 0.303, 10.104], [6.246, 4.088, 10.427], [4.447, 2.524, 8.245], [1.002, 2.716, 5.481], [10.198, 4.286, 12.598], [7.727, 2.148, 11.499], [8.086, 0.843, 8.204], [1.404, 7.868, 9.9], [3.244, 1.565, 8.774], [6.092, 9.52, 8.05], [1.904, 3.921, 11.705], [9.304, 9.105, 8.253], [6.905, 5.936, 6.247], [1.547, 9.244, 6.085], [5.449, 5.414, 8.497], [9.769, 4.477, 8.714], [0.288, 3.91, 7.614], [2.596, 6.413, 6.208], [3.752, 2.61, 16.988], [10.462, 9.365, 5.806], [7.823, 10.14, 10.415], [6.982, 0.121, 7.22], [9.602, 2.686, 14.578], [3.773, 4.697, 10.258], [2.14, 1.703, 6.096], [7.759, 4.744, 12.226], [4.796, 8.066, 11.676], [4.805, 9.402, 9.021], [7.857, 9.764, 6.152], [8.755, 3.62, 9.704], [3.172, 7.998, 11.819], [8.753, 5.523, 8.024], [1.642, 5.239, 5.61], [3.322, 3.402, 11.089], [5.622, 3.816, 6.346], [9.032, 7.354, 6.189], [8.516, 5.862, 6.46], [7.739, 0.563, 11.757], [4.952, 2.414, 6.694], [0.124, 0.072, 11.705], [9.152, 8.893, 6.618], [4.192, 6.049, 6.189], [2.104, 0.169, 5.544], [2.278, 7.878, 5.503], [9.487, 4.816, 5.599], [2.886, 2.077, 10.231], [0.69, 9.071, 12.036], [5.515, 5.344, 6.861], [2.284, 7.912, 8.585], [5.165, 9.273, 10.61], [2.138, 6.531, 7.763], [2.01, 1.713, 7.732], [8.925, 10.357, 9.233], [1.608, 7.845, 11.496], [0.67, 4.96, 11.502], [7.699, 3.67, 10.965], [3.814, 0.082, 8.612], [1.738, 9.137, 7.689], [0.22, 5.072, 9.945], [9.157, 0.158, 12.515], [5.382, 6.666, 10.987], [4.131, 2.908, 12.365], [3.45, 1.132, 16.388], [0.465, 4.179, 6.024], [3.65, 2.209, 5.747], [5.304, 8.404, 13.202], [7.241, 10.074, 24.452], [1.994, 3.063, 24.47], [7.423, 8.277, 20.319], [1.994, 10.067, 24.458], [4.437, 6.56, 24.519], [2.147, 8.258, 20.373], [5.866, 3.063, 22.978], [9.681, 3.067, 24.516], [7.241, 3.07, 24.446], [0.621, 10.068, 22.986], [9.683, 6.57, 24.51], [1.086, 4.8, 18.816], [9.477, 3.616, 17.114], [9.124, 4.599, 19.603], [5.575, 1.148, 19.097], [5.026, 3.196, 18.546], [7.389, 4.97, 20.428], [1.993, 6.57, 24.468], [4.437, 3.058, 24.514], [0.623, 3.069, 22.995], [2.394, 4.696, 20.339], [3.391, 10.203, 20.355], [10.006, 4.818, 22.7], [8.947, 7.135, 16.278], [2.03, 8.315, 22.506], [0.92, 10.074, 20.838], [5.996, 9.93, 20.852], [3.478, 2.875, 20.133], [7.278, 8.317, 22.501], [10.147, 6.426, 19.182], [10.004, 8.319, 22.694], [3.393, 6.481, 20.535], [2.033, 4.82, 22.513], [8.536, 8.318, 24.083], [3.285, 1.31, 24.091], [7.215, 1.196, 20.377], [3.642, 4.889, 18.572], [7.279, 4.825, 22.497], [2.093, 1.36, 20.424], [4.436, 10.06, 24.516], [4.791, 6.524, 16.875], [9.682, 10.068, 24.509], [8.532, 1.318, 24.08], [7.276, 1.318, 22.494], [8.622, 7.639, 18.232], [6.06, 6.621, 20.803], [10.005, 1.321, 22.696], [4.75, 1.311, 22.694], [1.075, 1.483, 18.722], [6.609, 2.77, 17.454], [4.755, 4.814, 22.703], [3.285, 8.31, 24.092], [6.403, 3.106, 20.767], [4.806, 6.561, 18.995], [8.533, 4.818, 24.083], [8.111, 2.473, 16.261], [5.867, 10.064, 22.984], [0.918, 3.081, 20.862], [9.304, 0.913, 16.828], [0.049, 6.285, 17.052], [2.029, 1.322, 22.506], [4.753, 8.312, 22.701], [8.432, 9.959, 20.165], [7.243, 6.569, 24.462], [8.639, 6.737, 20.634], [0.624, 6.568, 22.991], [5.872, 6.564, 22.988], [3.288, 4.811, 24.096], [10.245, 3.095, 18.815], [3.551, 8.26, 18.826], [5.347, 5.671, 13.918], [0.817, 8.132, 18.913], [3.895, 0.004, 17.452], [2.444, 2.478, 13.776], [6.03, 8.417, 18.793], [9.708, 8.77, 15.702], [5.852, 10.365, 14.418], [4.742, 9.861, 19.066], [1.982, 1.002, 15.711], [7.013, 3.622, 14.862], [7.171, 6.764, 15.23], [4.952, 7.179, 15.12], [7.185, 5.18, 14.012], [4.386, 0.966, 14.951], [6.158, 4.969, 18.857], [1.209, 4.306, 14.803], [10.051, 10.098, 18.552], [10.235, 0.296, 14.871], [0.891, 6.514, 20.868], [8.826, 1.879, 19.507], [5.592, 8.973, 15.635], [2.194, 5.601, 16.587], [3.131, 7.103, 14.982], [7.289, 0.685, 15.134], [9.166, 5.4, 14.698], [6.461, 0.192, 12.629]]}, "structure_after_r2SCAN": {"cell_angstrom": [10.5, 10.5, 30.0], "elements": "Si O O Si O O O O O O O O O O Si O O O O Si O Si O Si O O O Si O O Si O Si Si O O O O O Si O O Si Si Si Si Si O O O O O O Si Si O O O Si Si Si Si O O O O O O Si Si O O O O Hf O O Hf Hf O O Hf O O O O O Hf Hf O O Hf Hf O O Hf O O O O O Hf O O O Hf Hf Hf O O Hf O O O Hf O O O O O O O O Hf O Hf Hf Hf Hf O O O O O O O O Hf Hf Hf Hf O O O O La O O Ta Ta O O O Ta Ta O O O La La O O O La O O O O", "tags": "100111110011010010000000101011011001100100010100000110010011110011111001221221222221111112221121211121212221121212221122112211212111221212221111111111111111111111111111", "positions_angstrom": [[5.246, 5.189, 10.054], [6.033, 1.217, 6.518], [3.886, 8.082, 8.834], [10.057, 3.822, 14.147], [1.016, 1.0, 12.514], [0.971, 6.373, 12.057], [10.246, 0.273, 10.092], [6.211, 3.922, 10.312], [4.447, 2.524, 8.245], [1.002, 2.716, 5.481], [10.139, 4.102, 12.521], [7.708, 1.988, 11.372], [8.086, 0.843, 8.204], [1.405, 7.823, 9.9], [3.244, 1.565, 8.774], [6.092, 9.52, 8.05], [1.916, 3.891, 11.773], [9.304, 9.105, 8.253], [6.905, 5.936, 6.247], [1.547, 9.244, 6.085], [5.449, 5.414, 8.497], [9.769, 4.477, 8.714], [0.288, 3.91, 7.614], [2.596, 6.413, 6.208], [3.524, 1.899, 16.816], [10.462, 9.365, 5.806], [7.802, 10.014, 10.372], [6.982, 0.121, 7.22], [9.465, 2.345, 14.435], [3.762, 4.615, 10.272], [2.14, 1.703, 6.096], [7.71, 4.562, 12.111], [4.793, 7.939, 11.596], [4.805, 9.402, 9.021], [7.857, 9.764, 6.152], [8.748, 3.543, 9.617], [3.173, 7.858, 11.802], [8.753, 5.523, 8.024], [1.642, 5.239, 5.61], [3.296, 3.337, 11.128], [5.622, 3.816, 6.346], [9.032, 7.354, 6.189], [8.516, 5.862, 6.46], [7.698, 0.42, 11.724], [4.952, 2.414, 6.694], [0.108, 0.002, 11.677], [9.152, 8.893, 6.618], [4.192, 6.049, 6.189], [2.104, 0.169, 5.544], [2.278, 7.878, 5.503], [9.487, 4.816, 5.599], [2.845, 2.052, 10.225], [0.699, 9.005, 12.034], [5.515, 5.344, 6.861], [2.284, 7.912, 8.585], [5.153, 9.204, 10.603], [2.138, 6.531, 7.763], [2.01, 1.713, 7.732], [8.908, 10.337, 9.228], [1.594, 7.753, 11.497], [0.643, 4.867, 11.526], [7.669, 3.51, 10.845], [3.814, 0.082, 8.612], [1.738, 9.137, 7.689], [0.207, 5.016, 9.964], [9.127, 0.01, 12.466], [5.405, 6.557, 10.937], [4.116, 2.784, 12.368], [3.299, 0.431, 16.19], [0.465, 4.179, 6.024], [3.65, 2.209, 5.747], [5.369, 8.202, 13.104], [6.998, 9.25, 24.212], [1.75, 2.239, 24.229], [7.198, 7.473, 20.07], [1.751, 9.243, 24.217], [4.194, 5.736, 24.278], [1.911, 7.468, 20.138], [5.623, 2.239, 22.738], [9.438, 2.243, 24.275], [6.998, 2.246, 24.205], [0.378, 9.244, 22.745], [9.44, 5.746, 24.269], [0.822, 4.002, 18.521], [8.923, 3.3, 17.039], [8.97, 3.719, 19.542], [5.356, 0.343, 18.836], [4.796, 2.444, 18.354], [7.185, 4.134, 20.205], [1.75, 5.746, 24.228], [4.194, 2.234, 24.273], [0.38, 2.245, 22.754], [2.111, 3.89, 20.08], [3.148, 9.389, 20.106], [9.763, 3.994, 22.46], [8.76, 6.667, 16.187], [1.786, 7.491, 22.265], [0.68, 9.271, 20.587], [5.737, 9.114, 20.602], [3.244, 2.089, 19.896], [7.035, 7.493, 22.26], [9.885, 5.574, 18.991], [9.761, 7.495, 22.454], [3.145, 5.688, 20.34], [1.79, 3.996, 22.272], [8.293, 7.494, 23.842], [3.042, 0.486, 23.85], [6.971, 0.387, 20.149], [3.408, 4.153, 18.355], [7.036, 4.001, 22.256], [1.859, 0.586, 20.186], [4.193, 9.236, 24.276], [4.622, 5.828, 16.677], [9.439, 9.244, 24.268], [8.289, 0.494, 23.839], [7.033, 0.494, 22.254], [8.356, 6.958, 18.128], [5.833, 5.812, 20.583], [9.762, 0.497, 22.455], [4.507, 0.487, 22.454], [0.882, 0.687, 18.488], [6.295, 1.994, 17.162], [4.512, 3.99, 22.463], [3.042, 7.486, 23.851], [6.139, 2.294, 20.511], [4.591, 5.772, 18.858], [8.29, 3.994, 23.842], [7.851, 2.044, 16.023], [5.624, 9.24, 22.743], [0.695, 2.275, 20.613], [9.373, 0.771, 16.797], [-0.198, 5.69, 16.867], [1.786, 0.498, 22.266], [4.51, 7.488, 22.46], [8.189, 9.167, 19.983], [7.0, 5.745, 24.222], [8.384, 5.9, 20.413], [0.381, 5.744, 22.751], [5.629, 5.74, 22.748], [3.045, 3.987, 23.856], [9.937, 2.27, 18.422], [3.292, 7.432, 18.56], [5.212, 5.377, 13.726], [0.584, 7.319, 18.701], [3.609, -0.759, 17.225], [2.489, 2.216, 13.808], [5.773, 7.618, 18.57], [9.555, 8.401, 15.884], [5.858, 9.859, 14.33], [4.499, 9.076, 18.828], [1.883, 0.393, 15.406], [6.804, 3.22, 14.64], [7.009, 6.355, 15.136], [4.819, 6.743, 15.077], [7.039, 4.823, 13.877], [4.355, 0.392, 14.844], [5.952, 4.191, 18.629], [1.074, 3.956, 14.764], [9.818, 9.36, 18.374], [10.119, -0.09, 14.823], [0.646, 5.675, 20.621], [8.585, 1.086, 19.322], [5.513, 8.496, 15.602], [2.006, 5.356, 16.531], [3.0, 6.838, 14.901], [7.38, 0.08, 15.068], [8.997, 5.023, 14.586], [6.433, 0.057, 12.608]]}, "run_times": ["melt and quench of 2 cells with the learned potential PET-MAD, 64 runs (168 atoms): 2,310 to 6,753 s each on 4 vCPUs (AMD EPYC, Intel Xeon).", "r²SCAN relaxation, 128 runs (168 atoms): 128 to 709 s each on 16 vCPUs (AMD EPYC, Intel Xeon).", "HSE06 single point, 4 runs (168 atoms): 451 to 754 s each on 16 vCPUs (AMD EPYC)."]}